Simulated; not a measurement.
{"material": "C2/c Cu₆Sn₅(001) on P-3m1 PtSe₂(0001)", "family": "joints between two conductors", "design": {"substrate": "PtSe2", "film": "Cu6Sn5", "fit": 1}, "method": "One abrupt interface between two stoichiometric slabs in vacuum, at 0 K, with the film strained to the substrate. Indices are on the axes of each space group's standard setting. Each crystal was relaxed beforehand in r²SCAN+rVV10 in VASP. The learned potential PET-MAD ranked its faces and endings, and with D3 chose the arrangement, and but for magnetic metals and some other magnets set the film's thinning and inner displacements and each slab's far face, which DFT holds as they are. r²SCAN+rVV10 in our DFT code (PAW, 480 eV, dipole correction) relaxed up to 6 Å on each side of the interface, and the same atoms of each slab alone, for up to three pairs of endings. The values are those of the pair with the highest work of separation less the cost of its two cuts, which is the potential's less what the bare slabs gain in DFT.", "check_against_measurements": {"summary": "The works were compared with published values for 30 pairs. The 6 pairs of solid elements, whose values rest on estimated surface energies, were 0.27 J/m² off (root mean square), but the 24 of a metal on a carbide, nitride or boride, mostly measured as liquid drops and then raised by 28% (the median by which the solid metals' calculated surface energies exceed their liquids' measured surface tensions), were 1.3 J/m² too high on average, and their differences hardly beat predicting none (1.15 against 1.26 J/m²). The work functions of 41 faces, nearly all of elements, were 0.31 eV off, and 0.11 eV too low on average. Works between other compounds, and the distance, are unchecked. About a fifth of the library was added after this comparison: most of its magnets, ordered alloys and semimetals, every crystal of over 24 atoms, and those with Pr, Nd or a noble gas.", "properties": {"work of separation": {"bar": "missed, with an error in a change of 1.18 J/m², against a bar of 0.45 and 1.44 for predicting no change", "least_change_taken_as_resolved": "1.45 J/m²"}, "contact potential": {"bar": "missed, with an error in a change of 0.41 eV, against a bar of 0.30 and 0.82 for predicting no change", "least_change_taken_as_resolved": "0.45 eV"}}}, "warnings": ["Nothing tests how far the two crystals would react in time, or whether this interface could be grown. Other faces, endings or oxygen contents can give very different values."], "caution": "Some of these results are doubtful; see the notes after them.", "substrate": {"formula": "PtSe2", "space_group": "P-3m1", "lattice_lengths_A": [3.73, 3.73, 5.346], "face": "(0001)", "cells_in_the_ending": 1, "outer_planes_before_relaxing": "Se, Pt at 1.3 Å, Se at 2.6 Å", "on_the_relaxed_bare_face": "each element's outermost atom lies at a depth of 0.0 Å for Se and 1.3 Å for Pt", "bare_work_function_eV": 4.95}, "film": {"formula": "Cu6Sn5", "space_group": "C2/c", "lattice_lengths_A": [10.944, 7.237, 9.824], "face": "(001)", "cells_in_the_ending": 1, "outer_planes_before_relaxing": "Cu, Sn at 0.3 Å, Cu at 0.9 Å, CuSn at 1.4 Å", "on_the_relaxed_bare_face": "each element's outermost atom lies at a depth of 0.0 Å for Sn and 0.1 Å for Cu", "note": "The lattice lengths are the unstrained crystal's, and the bare levels the strained film's.", "bare_work_function_eV": 4.48}, "fit": "3 cells of Cu₆Sn₅(001) on 10 of PtSe₂(0001), with [1-10] along [1-100], in 120.5 Å² and 189 atoms; the film is strained by +4.6% and −3.0% in the plane and −0.8% along its normal", "values": {"work_of_separation_J_per_m2": 0.77, "shortest_distance_across_A": 2.31, "contact_potential_eV": -0.47}, "standard_errors": {"contact_potential_eV": 0.18}, "definitions": {"work_of_separation_J_per_m2": "The energy to part the interface into two relaxed slabs, with the film still strained.", "shortest_distance_across_A": "The shortest distance between an atom of the substrate and one of the film.", "contact_potential_eV": "The film's work function less the substrate's, on the bare faces that join.", "standard_errors": "Rough allowances for tied endings, a field in a slab, charge in r²SCAN's bands or a semimetal's gap on the k-mesh. They aren't statistical, and leave out the method's own error."}, "search": ["the learned potential PET-MAD, with D3's dispersion, relaxed 48 placings of 3 pairs of endings, and has a work of separation of 0.95 J/m² for this one", "PtSe₂ ends, before relaxing and in one cell of its face, in Se, Pt at 1.3 Å, Se at 2.6 Å", "Cu₆Sn₅ ends, before relaxing and in one cell of its face, in Cu, Sn at 0.3 Å, Cu at 0.9 Å, CuSn at 1.4 Å"], "other_endings": ["in the same DFT with Cu₆Sn₅ ending in Cu, CuSn at 0.9 Å, Sn at 1.3 Å, Cu at 2.1 Å, which ranks 0.08 J/m² behind: contact potential −0.54 eV and work of separation 0.74 J/m², with a bare work function of 4.41 eV for Cu₆Sn₅ and Cu–Se nearest across (its joined cell's furthest atom, of Cu, moved 0.51 Å)", "in the same DFT with Cu₆Sn₅ ending in CuSn, Sn at 0.6 Å, Cu at 1.3 Å, Sn at 1.7 Å, which ranks 0.18 J/m² behind: contact potential −0.42 eV and work of separation 0.59 J/m², with a bare work function of 4.53 eV for Cu₆Sn₅ and Cu–Se nearest across (its joined cell's furthest atom, of Sn, moved 0.65 Å)"], "bonding": "shortest distance across 2.31 Å (Cu–Se, the film's atom first); contacts within 1.17 times their covalent radii and 0.7 Å of both atoms' shortest: Cu–Se 5.0 per nm² at 2.31–2.75 Å, Sn–Se 2.5 per nm² at 2.70–2.87 Å", "structure": {"cell_A": [[0.0, 6.461, 0.0], [-18.651, 0.0, 0.0], [0.0, 0.0, 43.2]], "symbols": "Se Pt Se Se Pt Se Se Pt Se Se Pt Se Se Pt Se Se Pt Se Se Pt Se Se Pt Se Se Pt Se Se Pt Se Se Pt Se Se Pt Se Se Pt Se Se Pt Se Se Pt Se Se Pt Se Se Pt Se Se Pt Se Se Pt Se Se Pt Se Se Pt Se Se Pt Se Se Pt Se Se Pt Se Se Pt Se Se Pt Se Se Pt Se Se Pt Se Se Pt Se Se Pt Se Sn Cu Sn Cu Sn Cu Cu Sn Cu Sn Cu Sn Cu Sn Cu Sn Cu Cu Sn Cu Sn Cu Sn Cu Sn Cu Sn Cu Cu Sn Cu Sn Cu Sn Cu Sn Cu Sn Cu Cu Sn Cu Sn Cu Sn Cu Sn Cu Sn Cu Cu Sn Cu Sn Cu Sn Cu Sn Cu Sn Cu Cu Sn Cu Sn Cu Sn Cu Sn Cu Sn Cu Cu Sn Cu Sn Cu Sn Cu Sn Cu Sn Cu Cu Sn Cu Sn Cu Sn Cu Sn Cu Sn Cu Cu Sn Cu Sn Cu", "substrate_atoms": 90, "positions_from_the_learned_potential_A": [[-13.05, 1.08, 7.34], [-14.92, 6.46, 8.65], [-14.92, 2.15, 9.93], [-13.06, 1.08, 12.63], [-14.92, -0.0, 13.94], [-14.92, 2.15, 15.24], [-13.02, 1.12, 17.84], [-14.9, 0.07, 19.12], [-14.89, 2.22, 20.49], [-14.92, 4.31, 7.34], [-16.78, 3.23, 8.65], [-16.78, 5.38, 9.93], [-14.92, 4.31, 12.63], [-16.79, 3.23, 13.94], [-16.79, 5.38, 15.24], [-14.88, 4.34, 17.85], [-16.73, 3.29, 19.17], [-16.73, 5.44, 20.46], [-9.32, 1.08, 7.34], [-11.19, 6.46, 8.65], [-11.19, 2.15, 9.93], [-9.33, 1.08, 12.63], [-11.19, -0.0, 13.94], [-11.19, 2.15, 15.24], [-9.27, 1.04, 17.92], [-11.16, 0.02, 19.16], [-11.23, 2.16, 20.58], [-11.19, 4.31, 7.34], [-13.05, 3.23, 8.65], [-13.05, 5.38, 9.93], [-11.19, 4.31, 12.63], [-13.06, 3.23, 13.94], [-13.06, 5.38, 15.24], [-11.14, 4.29, 17.89], [-13.03, 3.25, 19.17], [-13.04, 5.45, 20.37], [-5.59, 1.08, 7.34], [-7.46, 6.46, 8.65], [-7.46, 2.15, 9.93], [-5.6, 1.08, 12.63], [-7.46, -0.0, 13.94], [-7.46, 2.15, 15.24], [-5.6, 1.01, 17.94], [-7.45, 6.37, 19.23], [-7.51, 2.01, 20.59], [-7.46, 4.31, 7.34], [-9.32, 3.23, 8.65], [-9.32, 5.38, 9.93], [-7.46, 4.31, 12.63], [-9.33, 3.23, 13.94], [-9.33, 5.38, 15.24], [-7.47, 4.21, 17.94], [-9.33, 3.18, 19.25], [-9.38, 5.37, 20.53], [-1.86, 1.08, 7.34], [-3.72, 6.46, 8.65], [-3.73, 2.15, 9.93], [-1.87, 1.08, 12.63], [-3.73, -0.0, 13.94], [-3.73, 2.15, 15.24], [-1.83, 1.09, 17.88], [-3.71, 6.42, 19.2], [-3.72, 2.1, 20.45], [-3.72, 4.31, 7.34], [-5.59, 3.23, 8.65], [-5.59, 5.38, 9.93], [-3.73, 4.31, 12.63], [-5.6, 3.23, 13.94], [-5.6, 5.38, 15.24], [-3.75, 4.26, 17.93], [-5.62, 3.16, 19.24], [-5.61, 5.29, 20.57], [-16.78, 1.08, 7.34], [-18.65, 6.46, 8.65], [-18.65, 2.15, 9.93], [-16.79, 1.08, 12.63], [0.0, 0.0, 13.94], [0.0, 2.15, 15.24], [-16.8, 1.13, 17.87], [-18.65, 0.04, 19.22], [-18.61, 2.2, 20.45], [-18.65, 4.31, 7.34], [-1.86, 3.23, 8.65], [-1.86, 5.38, 9.93], [0.0, 4.31, 12.63], [-1.87, 3.23, 13.94], [-1.87, 5.38, 15.24], [-18.65, 4.36, 17.91], [-1.85, 3.24, 19.21], [-1.85, 5.4, 20.58], [-7.05, 3.87, 35.86], [-9.61, 3.41, 35.41], [-6.18, 0.76, 35.51], [-4.82, 3.11, 34.59], [-9.47, 1.0, 34.49], [-5.97, 5.1, 33.7], [-10.92, 3.02, 33.26], [-8.69, 4.64, 33.27], [-7.32, 0.48, 32.86], [-6.2, 2.85, 32.28], [-8.85, 2.23, 31.98], [-5.28, 5.93, 31.17], [-10.17, 4.03, 30.92], [-8.8, 6.43, 30.64], [-5.28, 3.66, 29.87], [-7.95, 3.04, 29.56], [-6.76, 5.45, 28.97], [-9.38, 5.02, 28.51], [-5.4, 1.32, 28.5], [-8.1, 0.83, 28.06], [-10.78, 0.58, 27.49], [-9.32, 2.8, 27.12], [-7.9, 5.14, 26.37], [-10.58, 4.66, 26.14], [-7.13, 2.09, 25.86], [-5.68, 4.4, 25.17], [-10.32, 2.33, 24.59], [-6.89, 6.43, 24.25], [-5.59, 2.2, 23.77], [-9.55, 5.91, 23.73], [-8.11, 1.78, 23.11], [-7.0, 4.23, 22.84], [-9.72, 3.59, 22.3], [-0.84, 1.71, 35.86], [-3.4, 1.26, 35.41], [-18.62, 5.07, 35.51], [-17.25, 0.95, 34.59], [-3.25, 5.31, 34.49], [-18.4, 2.95, 33.7], [-4.7, 0.87, 33.26], [-2.47, 2.49, 33.27], [-1.11, 4.79, 32.86], [-18.64, 0.69, 32.28], [-2.63, 0.07, 31.98], [-17.72, 3.78, 31.17], [-3.95, 1.88, 30.92], [-2.58, 4.27, 30.64], [-17.72, 1.51, 29.87], [-1.73, 0.89, 29.56], [-0.54, 3.3, 28.97], [-3.17, 2.86, 28.51], [-17.84, 5.63, 28.5], [-1.88, 5.14, 28.06], [-4.57, 4.9, 27.52], [-3.11, 0.65, 27.13], [-1.68, 2.97, 26.4], [-4.39, 2.53, 26.18], [-0.92, 6.33, 25.89], [-18.12, 2.17, 25.19], [-4.2, 0.16, 24.69], [-0.67, 4.19, 24.24], [-18.05, 6.41, 23.81], [-3.38, 3.8, 23.85], [-1.98, 5.93, 23.06], [-0.89, 1.88, 22.97], [-3.45, 1.5, 22.65], [-13.27, 6.02, 35.86], [-15.83, 5.57, 35.41], [-12.4, 2.92, 35.51], [-11.04, 5.26, 34.59], [-15.68, 3.16, 34.49], [-12.19, 0.79, 33.7], [-17.13, 5.18, 33.26], [-14.91, 0.33, 33.27], [-13.54, 2.63, 32.86], [-12.42, 5.0, 32.28], [-15.07, 4.38, 31.98], [-11.5, 1.62, 31.17], [-16.39, 6.19, 30.92], [-15.02, 2.12, 30.64], [-11.5, 5.81, 29.87], [-14.16, 5.19, 29.56], [-12.97, 1.14, 28.97], [-15.6, 0.71, 28.51], [-11.62, 3.47, 28.5], [-14.31, 2.98, 28.06], [-16.99, 2.74, 27.51], [-15.5, 4.95, 27.14], [-14.07, 0.8, 26.37], [-16.8, 0.35, 26.19], [-13.27, 4.19, 25.89], [-11.81, 0.06, 25.09], [-16.69, 4.4, 24.79], [-13.02, 2.04, 24.21], [-11.78, 4.28, 23.74], [-15.82, 1.56, 23.81], [-14.47, 3.82, 23.44], [-13.4, 6.18, 22.95], [-15.97, 5.67, 22.65]], "relaxed_positions_A": [[-13.05, 1.08, 7.34], [-14.92, 6.46, 8.65], [-14.92, 2.15, 9.93], [-13.06, 1.08, 12.63], [-14.92, 0.0, 13.94], [-14.92, 2.15, 15.24], [-13.0, 1.08, 17.8], [-14.88, 0.03, 19.09], [-14.86, 2.17, 20.46], [-14.92, 4.31, 7.34], [-16.78, 3.23, 8.65], [-16.78, 5.38, 9.93], [-14.92, 4.31, 12.63], [-16.79, 3.23, 13.94], [-16.79, 5.38, 15.24], [-14.86, 4.31, 17.81], [-16.71, 3.26, 19.14], [-16.7, 5.41, 20.45], [-9.32, 1.08, 7.34], [-11.19, 6.46, 8.65], [-11.19, 2.15, 9.93], [-9.33, 1.08, 12.63], [-11.19, 0.0, 13.94], [-11.19, 2.15, 15.24], [-9.24, 1.02, 17.88], [-11.14, -0.01, 19.12], [-11.18, 2.15, 20.54], [-11.19, 4.31, 7.34], [-13.05, 3.23, 8.65], [-13.05, 5.38, 9.93], [-11.19, 4.31, 12.63], [-13.06, 3.23, 13.94], [-13.06, 5.38, 15.24], [-11.13, 4.28, 17.84], [-13.01, 3.21, 19.13], [-13.01, 5.42, 20.37], [-5.59, 1.08, 7.34], [-7.46, 6.46, 8.65], [-7.46, 2.15, 9.93], [-5.6, 1.08, 12.63], [-7.46, 0.0, 13.94], [-7.46, 2.15, 15.24], [-5.58, 1.0, 17.91], [-7.43, 6.36, 19.19], [-7.5, 2.01, 20.56], [-7.46, 4.31, 7.34], [-9.32, 3.23, 8.65], [-9.32, 5.38, 9.93], [-7.46, 4.31, 12.63], [-9.33, 3.23, 13.94], [-9.33, 5.38, 15.24], [-7.44, 4.21, 17.88], [-9.31, 3.16, 19.18], [-9.35, 5.32, 20.5], [-1.86, 1.08, 7.34], [-3.72, 6.46, 8.65], [-3.73, 2.15, 9.93], [-1.87, 1.08, 12.63], [-3.73, 0.0, 13.94], [-3.73, 2.15, 15.24], [-1.81, 1.08, 17.86], [-3.69, 6.42, 19.17], [-3.71, 2.08, 20.44], [-3.72, 4.31, 7.34], [-5.59, 3.23, 8.65], [-5.59, 5.38, 9.93], [-3.73, 4.31, 12.63], [-5.6, 3.23, 13.94], [-5.6, 5.38, 15.24], [-3.73, 4.26, 17.92], [-5.6, 3.15, 19.21], [-5.6, 5.27, 20.56], [-16.78, 1.08, 7.34], [-18.65, 6.46, 8.65], [-18.65, 2.15, 9.93], [-16.79, 1.08, 12.63], [0.0, 0.0, 13.94], [0.0, 2.15, 15.24], [-16.78, 1.1, 17.84], [-18.63, 0.01, 19.2], [-18.6, 2.18, 20.45], [-18.65, 4.31, 7.34], [-1.86, 3.23, 8.65], [-1.86, 5.38, 9.93], [0.0, 4.31, 12.63], [-1.87, 3.23, 13.94], [-1.87, 5.38, 15.24], [-18.64, 4.33, 17.9], [-1.84, 3.22, 19.19], [-1.84, 5.4, 20.57], [-7.1, 3.88, 35.91], [-9.66, 3.43, 35.46], [-6.23, 0.77, 35.56], [-4.87, 3.12, 34.64], [-9.51, 1.02, 34.54], [-6.02, 5.11, 33.75], [-10.96, 3.03, 33.31], [-8.73, 4.65, 33.32], [-7.37, 0.49, 32.91], [-6.25, 2.86, 32.33], [-8.9, 2.24, 32.03], [-5.33, 5.94, 31.22], [-10.22, 4.04, 30.97], [-8.85, 6.44, 30.69], [-5.33, 3.67, 29.92], [-7.99, 3.05, 29.61], [-6.8, 5.46, 29.02], [-9.43, 5.03, 28.56], [-5.45, 1.33, 28.55], [-8.14, 0.84, 28.11], [-10.83, 0.61, 27.53], [-9.34, 2.83, 27.16], [-7.91, 5.18, 26.42], [-10.62, 4.68, 26.19], [-7.17, 2.08, 25.87], [-5.71, 4.4, 25.17], [-10.36, 2.36, 24.64], [-6.9, 6.44, 24.25], [-5.62, 2.22, 23.77], [-9.6, 5.94, 23.79], [-8.12, 1.82, 23.14], [-7.06, 4.26, 22.82], [-9.77, 3.63, 22.38], [-0.88, 1.72, 35.91], [-3.44, 1.27, 35.46], [-18.66, 5.08, 35.56], [-17.3, 0.96, 34.64], [-3.29, 5.32, 34.54], [-18.45, 2.96, 33.75], [-4.74, 0.88, 33.31], [-2.52, 2.5, 33.32], [-1.15, 4.8, 32.91], [-18.68, 0.71, 32.33], [-2.68, 0.09, 32.03], [-17.76, 3.79, 31.22], [-4.0, 1.89, 30.97], [-2.63, 4.28, 30.69], [-17.76, 1.52, 29.92], [-1.78, 0.9, 29.61], [-0.58, 3.31, 29.02], [-3.21, 2.87, 28.56], [-17.88, 5.64, 28.55], [-1.92, 5.15, 28.11], [-4.62, 4.91, 27.55], [-3.14, 0.67, 27.16], [-1.72, 3.0, 26.43], [-4.44, 2.54, 26.22], [-0.96, 6.34, 25.91], [-18.15, 2.2, 25.2], [-4.22, 0.18, 24.7], [-0.69, 4.22, 24.26], [-18.09, 6.43, 23.82], [-3.41, 3.83, 23.86], [-1.96, 5.98, 23.06], [-0.91, 1.93, 22.97], [-3.46, 1.52, 22.66], [-13.32, 6.03, 35.91], [-15.88, 5.58, 35.46], [-12.45, 2.93, 35.56], [-11.08, 5.27, 34.64], [-15.73, 3.17, 34.54], [-12.23, 0.81, 33.75], [-17.18, 5.19, 33.31], [-14.95, 0.34, 33.32], [-13.59, 2.65, 32.91], [-12.46, 5.01, 32.33], [-15.11, 4.39, 32.03], [-11.54, 1.64, 31.22], [-16.43, 6.2, 30.97], [-15.06, 2.13, 30.69], [-11.54, 5.82, 29.92], [-14.21, 5.21, 29.61], [-13.02, 1.15, 29.02], [-15.65, 0.72, 28.56], [-11.66, 3.48, 28.55], [-14.36, 3.0, 28.11], [-17.05, 2.75, 27.55], [-15.54, 4.98, 27.19], [-14.12, 0.84, 26.41], [-16.85, 0.37, 26.22], [-13.32, 4.22, 25.94], [-11.86, 0.09, 25.14], [-16.7, 4.44, 24.81], [-13.06, 2.09, 24.26], [-11.84, 4.32, 23.77], [-15.86, 1.61, 23.79], [-14.46, 3.9, 23.45], [-13.42, 6.27, 22.93], [-15.99, 5.71, 22.65]], "largest_force_eV_per_A": 0.017}, "notes_on_the_results": {"warnings": ["PtSe₂ has few states at its Fermi level, which its faces, strain or doping can therefore move, and it's calculated without spin–orbit coupling. On this k-mesh its slab shows a gap of 0.36 eV, within which that level is unsure, and the standard errors allow half of it.", "The calculated cell of PtSe₂ differs in shape from its measured one by over 5%, so the fit and the strains may not be the real crystal's."]}, "run_times": ["structure search with the learned potential PET-MAD and D3 (189 atoms): 387 s on 16 vCPUs (AMD EPYC).", "r²SCAN+rVV10 relaxation of a slab in our DFT code, 7 runs (90 to 189 atoms): 144 to 2,333 s each on 16 vCPUs (AMD EPYC, Intel Xeon).", "r²SCAN+rVV10 single point of a slab in our DFT code, 3 runs (189 atoms): 380 to 606 s each on 60 vCPUs (AMD EPYC, Intel Xeon).", "r²SCAN+rVV10 single point of a slab in our DFT code, 4 runs (90 to 99 atoms): 149 to 345 s each on 16 vCPUs (AMD EPYC)."]}